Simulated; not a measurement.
{"fragment": "cyclo[C(C(CH)(CH3))CHCHC(CH2)CHCH]", "formula": "C10H10", "face": "Ru(0001)", "about": "Part of a network of reactions for the thermal atomic layer deposition of Ru on itself. The slab was cut from the crystal at rev-vdW-DF2's lattice (a = 2.711, c = 4.276 Å), and is 6.4 Å thick, with its lowest 50% of atoms held. In rev-vdW-DF2's tests of this slab with Cl, CO and an adatom, a finer k-mesh than the energies' moved an energy of adsorption by up to 0.01 eV (0.5%), a wider cell (where the site was the same) by 0.01 eV (0.6%), and more held layers by 0.07 eV (3.3%), where the percentages are of those energies' mean size.", "method": "Plane-wave PAW DFT. rev-vdW-DF2 made the structures and vibrations, from starts that learned potentials proposed, and r²SCAN+rVV10, optB88-vdW and RPBE are single points on those structures. optB88-vdW is close kin to rev-vdW-DF2, so their agreement shows little, and RPBE has no dispersion, so it binds large fragments too weakly. A star marks what is adsorbed. Each fragment is alone in its cell on a clean face, where a film that grows is crowded and rough. Energies are electronic, with no zero-point energy unless they say so. The slab is Ru100, with its lowest 50 atoms held, in a cell of 1.59 nm² by 25 Å, with a dipole correction. Its k-mesh is 2×2 shifted for structures and 3×3 shifted for energies, which are extrapolated from a Gaussian smearing of 0.2 eV. Each energy had a search for lower electronic states. rev-vdW-DF2's also tested for a magnet, and the other methods have spin only where it found one. Free molecules and solids were relaxed in rev-vdW-DF2 too, in cells and meshes of their own, and each method has one cutoff for them and the slab. Atoms count as bonded within 1.22 times the sum of their covalent radii plus 0.1 Å, and hollows of different stacking aren't told apart. Wavenumbers are with the slab held still, so by the reduced mass the stretch of a bond to one of its atoms is too low, by up to about half where that atom is much the lighter.", "search": "The learned potential PET-MAD relaxed 112 starts, which were made by docking it at random sites. It then tried 96 changes to the lowest. Another learned potential relaxed 144 more starts. DFT relaxed 4 of the proposed structures.", "known_errors": ["Against 9 binding energies of H, O and small molecules on Ru, Rh and Ir, derived from measurements, the mean absolute error was 0.33 eV (29% of the mean size) in rev-vdW-DF2, 0.49 (43%) in r²SCAN+rVV10, 0.33 (29%) in optB88-vdW and 0.29 (25%) in RPBE. In rev-vdW-DF2, all of them were too strong. RPBE's error is mostly that of NH₃ and two alkanes, which it binds too weakly or not at all. In rev-vdW-DF2, 7 differences between them of over 0.2 eV (0.61 on average) were 25% off, and 100% had the right sign. So rev-vdW-DF2 missed our pass mark (0.2 eV and 25%, with differences under 50% off and 85% right in sign). Trends between faces are barely tested. No measured case had a halogen, a precursor or a large ligand, or was on Mo or a compound.", "A random 75 early fragments were searched again, about three times as hard and from another seed. In rev-vdW-DF2 that found a state over 0.1 eV lower (3% of a mean formation energy) in 6 of them, by at most 0.8 eV. The larger ones among them had had about 50 to 65 starts on PET-MAD, where later ones have 112."], "first_starts_that_became_something_else_on_PET-MAD": {"cyclo[C(C(CH)(CH3))CCHC(CH2)CHCH]* + H*": 4, "[CH2][C]12[CH][CH][C]([CH][CH]1)[C]([CH3])[CH]2*": 3, "[CH2][C]1[CH][CH][C]2([CH][CH]1)[CH][C]2[CH3]*": 2, "[CH2][C]1[CH][CH][C]2[CH][CH]1[CH][C]2[CH3]*": 2, "others": 4}, "formation_energy_eV": {"reaction": "10 CH4(g) → cyclo[C(C(CH)(CH3))CHCHC(CH2)CHCH]* + 15 H2(g)", "rev-vdW-DF2": 6.8, "r²SCAN+rVV10": 7.68, "optB88-vdW": 7.11, "RPBE": 10.91, "range": "4.11 eV, 51% of their mean size (0.88 eV without RPBE)", "signs": "agree"}, "in_rev-vdW-DF2": {"bonded": "C to 3 Ru; C to 1 Ru (×7)", "bonds_to_the_slab_Å": {"C1–Ru(s)": [2.06, 2.21, 2.33], "C3–Ru(s)": [2.2], "C9–Ru(s)": [2.15], "C11–Ru(s)": [2.45], "C13–Ru(s)": [2.12], "C14–Ru(s)": [2.26], "C17–Ru(s)": [2.44], "C19–Ru(s)": [2.2]}, "own_bonds_Å": {"C1–H2": 1.14, "C1–C3": 1.45, "C3–C4": 1.51, "C3–C8": 1.47, "C8–C9": 1.45, "C9–C11": 1.44, "C11–C13": 1.45, "C13–C14": 1.46, "C13–C17": 1.45, "C8–C19": 1.46, "C17–C19": 1.43}, "bader_charge_e": -0.88, "bader_charges_e": {"C1": -0.39, "C3": -0.07, "C4": 0.03, "C8": -0.06, "C9": -0.1, "C11": -0.12, "C13": -0.08, "C14": -0.2, "C17": -0.1, "C19": -0.11}, "work_function_eV": {"clean": 5.29, "with_it": 4.39}, "d_band_centre_of_the_bonded_atoms_when_clean_eV": -1.46, "largest_move_of_a_slab_atom_Å": 0.09, "wavenumbers_cm-1": "72 103 124 177 198 251 275 281 300 331 339 367 401 476 490 519 555 572 584 646 669 680 740 750 756 784 821 833 916 927 951 954 991 1017 1051 1093 1101 1179 1211 1248 1276 1292 1339 1354 1360 1376 1387 1422 1424 1435 2515 2902 2914 2936 2970 2982 3004 3009 3066 3085", "poses_and_their_eV_above_it_on_the_structures_mesh": [["C to 3 Ru; C to 1 Ru (×7)", 0.0], ["C to 2 Ru (×2); C to 1 Ru (×6)", 0.06], ["C to 3 Ru; H to 1 Ru; C to 1 Ru (×8)", 0.07]], "structure_Å": "C1 0.00 0.00 1.58; H2 -0.13 -1.06 1.99; C3 1.12 0.66 2.21; C4 2.02 -0.10 3.16; H5 3.08 0.20 3.06; H6 1.71 0.09 4.20; H7 1.97 -1.18 2.96; C8 1.23 2.13 2.14; C9 0.03 2.93 2.18; H10 -0.89 2.48 2.55; C11 0.12 4.36 2.07; H12 -0.77 4.95 2.33; C13 1.40 5.04 2.11; C14 1.47 6.49 1.99; H15 2.39 6.98 2.34; H16 0.57 7.04 2.32; C17 2.60 4.22 2.16; H18 3.54 4.71 2.45; C19 2.52 2.80 2.24; H20 3.37 2.25 2.65; Ru(s) 0.06 -1.74 0.03; Ru(s) -1.27 0.60 0.08; Ru(s) 1.46 0.59 0.04; Ru(s) 0.01 3.00 0.03; Ru(s) 1.43 5.39 0.02; Ru(s) 2.84 2.98 0.07"}, "run_times": ["a search for a fragment's poses with the learned potential PET-MAD (120 atoms): 830 s on 16 vCPUs (AMD EPYC).", "relaxations with a learned potential, and not DFT (120 atoms): 29 s on one shared H100.", "rev-vdW-DF2 relaxation of a slab, 5 runs (100 to 120 atoms): 82 to 394 s each on 16 vCPUs (AMD EPYC).", "rev-vdW-DF2 single point on a slab, with a search for lower electronic states, 3 runs (100 to 120 atoms): 47 to 881 s each on 16 vCPUs (AMD EPYC).", "r²SCAN+rVV10 single point on a slab, with a search for lower electronic states, 2 runs (100 to 120 atoms): 266 to 482 s each on 16 vCPUs (AMD EPYC).", "optB88-vdW single point on a slab, with a search for lower electronic states, 2 runs (100 to 120 atoms): 78 to 153 s each on 16 vCPUs (AMD EPYC).", "RPBE single point on a slab, with a search for lower electronic states, 2 runs (100 to 120 atoms): 54 to 109 s each on 16 vCPUs (AMD EPYC).", "a run of the DFT code that needed more memory (120 atoms): 1,068 s on 16 vCPUs (AMD EPYC).", "rev-vdW-DF2 single point on a slab, with a search for lower electronic states (120 atoms): 624 s on 32 vCPUs (AMD EPYC).", "rev-vdW-DF2 force constants of an adsorbate by finite differences in the DFT code, 4 runs (120 atoms): 1,363 to 1,447 s each on 16 vCPUs (AMD EPYC)."]}